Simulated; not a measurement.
{"fragment": "Si", "formula": "Si", "face": "Mo₅Si₃(110)", "about": "Part of a network of reactions for the thermal atomic layer deposition of Mo5Si3 on itself. The slab was cut from the crystal at rev-vdW-DF2's lattice (a = 9.661, c = 4.905 Å), and is 6.8 Å thick, with its lowest 39% of atoms held and Si outermost. In rev-vdW-DF2 it had the lowest surface energy of 18 endings of 3 low-index faces that aren't polar, each in its smallest cell, at chemical potentials midway between those of the film's equilibria with its two neighbouring solids. In rev-vdW-DF2's tests of this slab with Cl, CO and an adatom, a finer k-mesh than the energies' moved an energy of adsorption by up to 0.01 eV (0.7%), a wider cell (where the site was the same) by 0.010 eV (0.5%), and more held layers by 0.11 eV (5.8%), where the percentages are of those energies' mean size.", "method": "Plane-wave PAW DFT. rev-vdW-DF2 made the structures and vibrations, from starts that learned potentials proposed, and r²SCAN+rVV10, optB88-vdW and RPBE are single points on those structures. optB88-vdW is close kin to rev-vdW-DF2, so their agreement shows little, and RPBE has no dispersion, so it binds large fragments too weakly. A star marks what is adsorbed. Each fragment is alone in its cell on a clean face, where a film that grows is crowded and rough. Energies are electronic, with no zero-point energy unless they say so. The slab is Mo30Si24, with its lowest 21 atoms held, in a cell of 1.01 nm² by 22.5 Å, with a dipole correction. Its k-mesh is 2×2 shifted for structures and 3×3 for energies, which are extrapolated from a Gaussian smearing of 0.2 eV. Each energy had a search for lower electronic states. rev-vdW-DF2's also tested for a magnet, and the other methods have spin only where it found one. Free molecules and solids were relaxed in rev-vdW-DF2 too, in cells and meshes of their own, and each method has one cutoff for them and the slab. Atoms count as bonded within 1.22 times the sum of their covalent radii plus 0.1 Å, and hollows of different stacking aren't told apart. Wavenumbers are with the slab held still, so by the reduced mass the stretch of a bond to one of its atoms is too low, by up to about half where that atom is much the lighter.", "search": "The learned potential PET-MAD relaxed 32 starts, which were made by docking it at random sites. Another learned potential relaxed 48 more starts. DFT relaxed 3 of the proposed structures.", "known_errors": ["Against 9 binding energies of H, O and small molecules on Ru, Rh and Ir, derived from measurements, the mean absolute error was 0.33 eV (29% of the mean size) in rev-vdW-DF2, 0.49 (43%) in r²SCAN+rVV10, 0.33 (29%) in optB88-vdW and 0.29 (25%) in RPBE. In rev-vdW-DF2, all of them were too strong. RPBE's error is mostly that of NH₃ and two alkanes, which it binds too weakly or not at all. In rev-vdW-DF2, 7 differences between them of over 0.2 eV (0.61 on average) were 25% off, and 100% had the right sign. So rev-vdW-DF2 missed our pass mark (0.2 eV and 25%, with differences under 50% off and 85% right in sign). Trends between faces are barely tested. No measured case had a halogen, a precursor or a large ligand, or was on Mo or a compound.", "No measured case had B, Si, P, a bare cluster or a C–C scission, and the error in an energy of formation grows with each atom.", "A random 75 early fragments were searched again, about three times as hard and from another seed. In rev-vdW-DF2 that found a state over 0.1 eV lower (3% of a mean formation energy) in 6 of them, by at most 0.8 eV. The larger ones among them had had about 50 to 65 starts on PET-MAD, where later ones have 112."], "formation_energy_eV": {"reaction": "SiH4(g) → Si* + 2 H2(g)", "rev-vdW-DF2": -0.01, "r²SCAN+rVV10": 0.06, "optB88-vdW": 0.14, "RPBE": 0.18, "range": "0.19 eV, of values near zero (0.15 eV without RPBE)", "signs": "too near zero to tell"}, "in_rev-vdW-DF2": {"bonded": "Si to 3 Mo and 3 Si", "bonds_to_the_slab_Å": {"Si1–Si(s)": [2.43, 2.49, 2.49], "Si1–Mo(s)": [3.02, 3.06, 3.06]}, "bader_charge_e": 0.04, "work_function_eV": {"clean": 4.92, "with_it": 4.89}, "d_band_centre_of_the_bonded_atoms_when_clean_eV": -0.35, "largest_move_of_a_slab_atom_Å": 0.11, "wavenumbers_cm-1": "147 222 249", "poses_and_their_eV_above_it_on_the_structures_mesh": [["Si to 3 Mo and 3 Si", 0.0], ["Si to 2 Mo and 1 Si", 0.09], ["Si to 1 Mo and 2 Si", 0.12]], "structure_Å": "Si1 0.00 0.00 0.86; Mo(s) 0.62 0.66 -2.03; Si(s) -1.08 -1.16 -0.98; Mo(s) 1.65 -1.81 -0.99; Mo(s) -1.92 1.51 -0.99; Si(s) 2.26 0.63 0.02; Si(s) 0.46 2.30 0.02"}, "run_times": ["a search for a fragment's poses with the learned potential PET-MAD (55 atoms): 83 s on 16 vCPUs (Intel Xeon).", "relaxations with a learned potential, and not DFT (55 atoms): 4 s on one shared H100.", "rev-vdW-DF2 relaxation of a slab, 4 runs (54 to 55 atoms): 20 to 72 s each on 16 vCPUs (AMD EPYC, Intel Xeon).", "rev-vdW-DF2 single point on a slab, with a search for lower electronic states, 4 runs (54 to 55 atoms): 14 to 169 s each on 16 vCPUs (AMD EPYC, Intel Xeon).", "r²SCAN+rVV10 single point on a slab, with a search for lower electronic states, 2 runs (54 to 55 atoms): 60 to 105 s each on 16 vCPUs (AMD EPYC, Intel Xeon).", "optB88-vdW single point on a slab, with a search for lower electronic states, 2 runs (54 to 55 atoms): 19 to 21 s each on 16 vCPUs (AMD EPYC).", "RPBE single point on a slab, with a search for lower electronic states, 2 runs (54 to 55 atoms): 16 to 20 s each on 16 vCPUs (AMD EPYC).", "rev-vdW-DF2 force constants of an adsorbate by finite differences in the DFT code (55 atoms): 93 s on 16 vCPUs (Intel Xeon)."]}